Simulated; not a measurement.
{"formula": "Y4AlSe2S", "space_group": "P2/m", "property": "Bader charges", "method": {"name": "r²SCAN, with Bader's analysis of the density", "program": "our DFT code", "known_error": "In our tests on over 100 crystals, our DFT code's and VASP's mean charges of an element differed by 0.01 e in the median, and by about 0.3 e at most, in perchlorates, where our DFT code's match a calculation with all the electrons."}, "notes": ["Sites are numbered by element in the order of the structure's list, and are given only where an element's atoms differ by 0.05 e or more.", "A Bader charge is not an oxidation state: in a salt it's usually smaller, and in an alloy it also counts how the atoms share the space.", "Our own script averages the atoms' charges, and gives any maximum of the density on a bond between two like atoms of a non-metal or metalloid to those atoms.", "Electrons between the atoms, as in an electride, count as an atom's unless the density has a maximum there."], "structure": {"cell": {"a": 7.145, "b": 3.97, "c": 7.197, "beta": 108.46}, "sites": [["Y", "2m", 0.2549, 0, 0.7643], ["Y", "2n", 0.2522, 0.5, 0.2464], ["Al", "1a", 0, 0, 0], ["Se", "1f", 0, 0.5, 0.5], ["Se", "1g", 0.5, 0, 0.5], ["S", "1e", 0.5, 0.5, 0]], "relaxed_in": "r²SCAN", "starting_structure": "a calculated one from the Alexandria database"}, "values": {"mean_charges_e": {"Y": 1.65, "Al": -1.87, "Se": -1.54, "S": -1.65}, "charges_of_unlike_sites_e": {"Y1": 1.7, "Y2": 1.61}, "mean_basin_volumes_Å3": {"Y": 16.7, "Al": 34.0, "Se": 32.1, "S": 28.8}}, "ground_state": {"method": "r²SCAN", "program": "our DFT code", "energy_above_hull_meV_per_atom": 65, "magnetic_order": "none"}, "run_times": {"this_property": ["Our DFT code, r²SCAN single point with Bader charges (8 atoms, 432 k-points): 12 s on 16 vCPUs (AMD EPYC)."]}}